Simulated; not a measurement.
{"formula": "Ti3SiC2", "space_group": "P6_3/mmc", "property": "phonon-limited electrical resistivity", "method": {"name": "Harmonic phonons and their coupling to the electrons by linear response in r²SCAN, without spin–orbit coupling, and then the Boltzmann equation, whose result our own script scales to the converged plasma energy", "program": "dft", "known_error": "In our tests it gave 0.35 to 1.6 times the measured resistivities of 37 compounds, and typically 0.85 times."}, "notes": ["The mesh of phonons stands for a supercell 12 Å wide. The electrons' smearing of 0.4 eV, with which the phonons were calculated, can hide a weak charge-density wave.", "The resistivity that is given without an axis is the inverse of the conductivity's mean over directions, the mean free path is a mean too, and the plasma energy a root mean square.", "In our tests on 20 superconductors, λ in r²SCAN was typically 1.5 times the value inferred from experiment."], "values": {"resistivity_300K_microohm_cm": 19, "resistivity_by_axis_300K_microohm_cm": {"a": 17, "c": 23}, "resistivity_rise_300K_percent_per_K": 0.44, "resistivity_77K_microohm_cm": 1.7, "resistivity_of_8nm_wire_along_best_of_three_axes_300K_microohm_cm": 33, "current_weighted_mean_free_path_300K_nm": 9.1, "drude_lifetime_300K_fs": 14, "electronic_thermal_conductivity_by_wiedemann_franz_300K_W_per_m_K": 39, "plasma_energy_eV": 4.3, "root_mean_square_fermi_speed_1e6_m_per_s": 0.48, "states_of_both_spins_at_fermi_level_per_eV_per_atom": 0.37, "electron_phonon_coupling_lambda": 0.39, "transport_electron_phonon_coupling": 0.41, "phonon_energy_below_which_half_of_the_transport_coupling_lies_meV": 34}, "measured": ["The measured resistivity is 22 μΩ cm, at room temperature (quoted on the web site research.coe.drexel.edu).", "A measured resistivity includes scattering by defects, and in a magnet by spins.", "Measured: resistivity 22 μΩ cm.", "Measured: resistivity 22 μΩ cm (312 MAX phase, 300 K).", "Measured: resistivity 23 μΩ cm (300 K).", "Measured: resistivity 22.2 μΩ cm (ceramic)."], "structure": {"cell": {"a": 3.067, "c": 17.68}, "sites": [["Ti", "2a", 0, 0, 0], ["Ti", "4f", "1/3", "2/3", 0.1349], ["Si", "2b", 0, 0, 0.25], ["C", "4f", "1/3", "2/3", 0.5725]], "relaxed_in": "r²SCAN", "starting_structure": "a measured one from the Crystallography Open Database"}, "ground_state": {"method": "r²SCAN", "program": "dft", "energy_above_hull_meV_per_atom": 0, "magnetic_order": "none"}, "notes_on_the_results": {"notes": ["In μΩ cm, the resistivity is 1207 times the transport coupling, λ_tr, over the square of the plasma energy in eV, times 0.83 for how fully 300 K excites the phonons, and times 0.84 for the rest: the current favours the states that scatter least, and the bands change within kT of the Fermi level. The rise with temperature and the value at 77 K are by Ziman's formula, which at 77 K lay 10 to 80% above the full Boltzmann equation in our tests.", "The wire is a square one along the best of three directions at right angles, whose walls scatter every electron diffusely.", "The mean free path isn't scaled to the converged plasma energy, and its convergence with the mesh for the Fermi surface wasn't checked. With an eighth of the points on the mesh for the Fermi surface, the resistivity comes out 4% higher, and changes by up to 5% along single directions, and the wire's differs by 2%. The full mesh's density of states is within 3% of the converged one. The phonons' own mesh wasn't refined. The phonons were calculated directly at only some of the wavevectors that would double the primitive cell, so an instability there could be missed. They are only interpolated at q = (0, 0, 0.5) and q = (0.5, 0, 0.5) in the reciprocal axes of the cell that is given."]}, "run_times": {"this_property": ["r²SCAN single point (12 atoms, 128 k-points): 4 s on 4 vCPUs (Intel Xeon 6975P-C).", "r²SCAN single point (12 atoms, 768 k-points): 3 s on 16 vCPUs (Intel Xeon 6975P-C).", "r²SCAN relaxation (12 atoms, 432 k-points, 3 steps): 35 s on 4 vCPUs (Intel Xeon Platinum 8259CL).", "r²SCAN DFPT electron–phonon coupling with its ground state, Boltzmann resistivity and Eliashberg equations (12 atoms, 432 k-points, 16-point q-mesh, 8,192-point fine k- and q-mesh): 33 min on 60 vCPUs (AMD EPYC).", "Together these used 33 vCPU-hours."]}}